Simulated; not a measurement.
{"material": "amorphous SiO₂/largely crystalline HfO₂ with an oxide layer of 50% Nd and 50% P", "family": "dipole layers between amorphous silica and largely crystalline hafnia", "design": {"dopant": "Nd", "codopant": "P", "share": 50}, "added_cations_1e14_per_cm2": {"Nd": 3.63, "P": 3.63}, "method": "Learned potentials made this structure. NEP89 quenched the two films, and PET-MAD relaxed them, and then, with every mass set to 25 u, melted the middle of the stack at 5000 K, held it at 3200 K for 4.5 ps, cooled it to 1400 K in 9 ps and then to 100 K, and relaxed it. r²SCAN in our DFT code at 500 eV (PAW, Γ point, dipole correction) then relaxed it for up to 12 steps, towards 0.12 eV/Å. Atoms tagged 0 stayed where the potentials put them, and those tagged 2 moved as one body. The undoped stacks' and crystalline oxides' values were calculated beforehand in our DFT code, with the same PAW files. A threshold shift is the vacuum step of a blank, which is the same stack with a layer of HfO₂, less this stack's. The learned potential is poor for open 4f shells, so it melted La in place of Nd, and only the DFT relaxation tells the two apart. There Nd is trivalent, with its 4f electrons held in the core, so their levels are left out of the gap. In trials with P alone, no chain of bonds joined the silica to the hafnia in 3 of 16 cells. The shift of such a cell is that of two separate faces with the oxide between them, and not of a bonded gate stack.", "check_against_measurements": "This method missed its check: for six elements, differences between mean shifts were 0.32 V off, where 0.25 was allowed and predicting no change gives 0.44. That supports a large change's direction, and not its size. The other quantities are unchecked. No measured shift was compared for Nd. No measured shift was compared for P.", "limits": "There is no silicon channel, gate metal or fixed charge, and the layer was put at the interface by hand. The potentials have no explicit long-range electrostatics. PET-MAD's energies favour large dipoles more than r²SCAN's do, so it probably exaggerates differences between layers. The slab's free faces can set its gap. The melt's height is fixed by an assumed volume for each oxide, which the added thickness mostly repeats.", "note": "This is one small glass. Its step scatters from glass to glass by 0.6 to 1.2 V, depending on the layer, so only the mean of many is a prediction. A state's shares are as our DFT code divides it among the atoms, and another division would give other shares.", "caution": "Some of these results are doubtful; see the notes after them.", "zero_of_the_shifts": "The blank only adds HfO₂ to HfO₂, which should shift nothing, yet its vacuum step lies 0.26 ± 0.05 V from that of the stack with no layer, for an unknown cause. So the zero of these shifts is unsure by about that much, and those from the blank were mostly more negative than the measured ones.", "threshold_shift_of_all_cells_V": {"mean": -0.519, "standard_error": 0.081, "cells": 128, "mean_from_the_stack_with_no_layer": -0.254}, "r2SCAN": {"vacuum_step_hafnia_less_silica_eV": -0.372, "slab_gap_eV": 4.284, "highest_filled_state_shares": {"O": 0.95, "Si": 0.0, "Hf": 0.04, "P": 0.0, "Nd": 0.01}, "lowest_empty_state_shares": {"O": 0.39, "Si": 0.0, "Hf": 0.61, "P": 0.0, "Nd": 0.0}, "threshold_shift_V": -1.25, "largest_force_left_eV_per_angstrom": 0.116, "dopants": {"Nd": {"effective_coordination_number": 5.94, "oxygen_bond_angstrom": 2.416, "share_of_its_oxygens_on_Si": 0.04, "share_of_its_oxygens_on_Hf": 0.54}, "P": {"effective_coordination_number": 3.94, "oxygen_bond_angstrom": 1.544, "share_of_its_oxygens_on_Si": 0.0, "share_of_its_oxygens_on_Hf": 0.38}}, "Si_O_Si_bridges": 48, "oxygens_on_one_Si": 0, "O_O_bonds": 0}, "structure_from_the_learned_potentials": {"cell_angstrom": [10.5, 10.5, 30.0], "elements": "O Si O Si O O O Si Si Si Si O O O O O O O Si O O O O O O O O Si Si O O O Si Si Si Si O O O O O Si O Si Si O O Si O O O Si Si Si O O Si O O O O O O O O O O Si Si O O Si O O O O Hf O Hf O Hf O O O O O O O Hf O O O O Hf O Hf Hf Hf Hf Hf O O O O O O O O Hf Hf O O O O O O O O Hf Hf O O Hf O Hf O O Hf O Hf O Hf O O Hf O Hf O Hf Hf O Hf O O O O P P O O Nd Nd O O P O O Nd O P O O O Nd O O O O", "tags": "111000110111011110001100110111010010110011110001111000000001000001000001122112111111121221121221221122221211112111222112122222222112112122121122111111111111111111111111", "positions_angstrom": [[8.34, 5.458, 12.118], [3.471, 2.294, 12.007], [6.497, 2.382, 9.986], [8.991, 2.382, 6.396], [5.299, 9.043, 7.295], [9.316, 6.219, 5.31], [2.474, 1.236, 12.703], [8.917, 0.864, 11.54], [4.609, 7.704, 7.878], [2.131, 4.882, 11.391], [6.38, 2.422, 11.586], [1.779, 0.174, 10.424], [9.418, 9.768, 7.658], [8.826, 9.768, 11.816], [7.147, 5.28, 9.8], [2.973, 6.305, 11.366], [4.372, 5.154, 9.558], [3.86, 3.095, 8.183], [1.38, 1.75, 6.755], [6.755, 5.609, 5.302], [3.002, 3.824, 12.28], [4.524, 7.71, 9.515], [10.026, 8.776, 5.309], [5.055, 3.831, 6.044], [6.36, 3.964, 12.092], [8.752, 1.109, 9.946], [8.08, 2.36, 7.75], [4.383, 6.452, 10.537], [9.799, 5.845, 11.498], [9.972, 7.327, 12.082], [10.437, 7.407, 7.508], [10.399, 1.366, 11.982], [5.292, 5.45, 5.976], [2.692, 6.386, 6.327], [2.726, 1.008, 9.434], [8.342, 5.941, 8.936], [5.666, 6.399, 11.553], [9.674, 5.715, 9.873], [0.071, 2.704, 6.668], [8.96, 0.892, 5.692], [1.974, 4.351, 9.85], [1.277, 0.46, 11.944], [0.618, 5.026, 11.967], [10.12, 8.805, 11.535], [9.948, 10.167, 6.159], [8.339, 5.241, 7.495], [8.464, 3.611, 5.477], [7.516, 1.539, 9.005], [5.035, 1.917, 12.361], [0.849, 9.463, 12.368], [7.68, 1.682, 12.257], [4.161, 2.634, 6.661], [5.199, 0.071, 7.81], [8.218, 5.172, 5.876], [0.951, 0.298, 6.157], [2.693, 2.35, 5.99], [10.4, 7.28, 5.877], [2.547, 5.174, 7.42], [3.906, 0.121, 8.788], [10.319, 8.713, 9.915], [8.208, 7.57, 8.777], [5.4, 6.366, 7.343], [3.919, 6.022, 5.293], [6.625, 0.3, 8.518], [1.715, 1.569, 8.318], [3.41, 2.102, 10.409], [4.995, 1.237, 6.684], [9.597, 8.398, 8.507], [3.162, 4.442, 8.748], [3.12, 7.67, 7.221], [1.366, 6.71, 5.475], [6.891, 5.337, 11.396], [5.268, 2.616, 20.89], [1.766, 9.693, 24.703], [1.767, 6.195, 24.707], [2.45, 1.0, 19.01], [3.927, 4.457, 20.576], [1.764, 2.693, 24.703], [6.575, 9.665, 19.346], [0.016, 6.293, 21.06], [3.902, 0.908, 20.59], [10.283, 1.131, 18.924], [7.05, 2.453, 17.104], [8.05, 9.603, 20.777], [2.66, 4.053, 19.05], [4.171, 4.446, 22.694], [5.162, 0.747, 18.923], [9.421, 4.451, 22.692], [2.917, 7.944, 24.279], [5.335, 4.635, 15.993], [10.332, 2.627, 21.078], [9.424, 7.943, 22.694], [7.761, 3.642, 19.806], [2.913, 0.944, 24.276], [6.692, 0.946, 22.89], [8.765, 1.474, 17.478], [0.331, 9.693, 23.174], [5.582, 6.195, 23.178], [3.902, 7.891, 20.517], [9.286, 7.883, 20.492], [9.418, 0.95, 22.691], [1.446, 4.446, 22.889], [9.457, 9.697, 24.642], [9.455, 2.698, 24.643], [5.35, 4.632, 19.059], [9.459, 6.195, 24.649], [10.14, 5.734, 16.617], [2.87, 6.17, 20.515], [1.417, 9.586, 19.237], [9.315, 4.556, 20.6], [6.696, 4.446, 22.888], [2.793, 9.667, 20.807], [8.056, 6.216, 20.661], [0.156, 4.335, 19.175], [4.167, 0.945, 22.693], [7.018, 6.195, 24.706], [4.208, 9.696, 24.651], [7.46, 10.154, 17.245], [6.148, 2.715, 18.915], [8.163, 0.946, 24.275], [5.35, 9.735, 21.018], [4.208, 6.193, 24.647], [8.167, 7.944, 24.278], [1.451, 7.944, 22.887], [2.914, 4.443, 24.277], [7.015, 2.697, 24.704], [6.698, 7.944, 22.889], [5.578, 2.696, 23.177], [7.017, 9.694, 24.704], [9.21, 0.799, 20.646], [9.476, 3.344, 17.088], [5.579, 9.694, 23.178], [7.7, 1.105, 19.304], [5.395, 7.906, 19.1], [0.328, 2.696, 23.174], [10.457, 8.127, 18.826], [8.165, 4.446, 24.277], [1.442, 0.944, 22.887], [1.339, 2.685, 19.585], [0.33, 6.196, 23.178], [2.69, 2.61, 21.064], [6.593, 6.219, 19.323], [4.173, 7.951, 22.696], [4.205, 2.695, 24.646], [1.406, 9.99, 17.211], [0.15, 8.769, 15.436], [0.652, 10.138, 15.842], [8.95, 4.747, 16.686], [7.834, 7.976, 18.862], [2.685, 8.133, 18.821], [6.55, 3.059, 14.843], [8.924, 7.853, 16.736], [8.253, 4.617, 15.334], [7.264, 8.673, 15.291], [6.639, 9.934, 15.859], [4.37, 2.852, 17.528], [7.962, 5.466, 17.685], [3.497, 0.77, 16.65], [5.369, 6.208, 21.055], [4.064, 3.844, 16.321], [2.846, 4.711, 16.512], [3.958, 2.746, 15.189], [1.675, 0.34, 14.988], [1.652, 5.982, 18.27], [9.892, 0.532, 16.109], [0.084, 9.75, 20.938], [5.178, 9.745, 16.266], [6.822, 0.685, 15.011]]}, "structure_after_r2SCAN": {"cell_angstrom": [10.5, 10.5, 30.0], "elements": "O Si O Si O O O Si Si Si Si O O O O O O O Si O O O O O O O O Si Si O O O Si Si Si Si O O O O O Si O Si Si O O Si O O O Si Si Si O O Si O O O O O O O O O O Si Si O O Si O O O O Hf O Hf O Hf O O O O O O O Hf O O O O Hf O Hf Hf Hf Hf Hf O O O O O O O O Hf Hf O O O O O O O O Hf Hf O O Hf O Hf O O Hf O Hf O Hf O O Hf O Hf O Hf Hf O Hf O O O O P P O O Nd Nd O O P O O Nd O P O O O Nd O O O O", "tags": "111000110111011110001100110111010010110011110001111000000001000001000001122112111111121221121221221122221211112111222112122222222112112122121122111111111111111111111111", "positions_angstrom": [[8.33, 5.397, 12.1], [3.434, 2.26, 12.04], [6.47, 2.367, 9.981], [8.991, 2.382, 6.396], [5.299, 9.043, 7.295], [9.316, 6.219, 5.31], [2.446, 1.184, 12.717], [8.888, 0.844, 11.547], [4.609, 7.704, 7.878], [2.125, 4.868, 11.395], [6.352, 2.415, 11.582], [1.751, 0.171, 10.426], [9.418, 9.768, 7.658], [8.793, 9.744, 11.788], [7.138, 5.289, 9.792], [2.97, 6.286, 11.359], [4.373, 5.158, 9.548], [3.86, 3.095, 8.183], [1.38, 1.75, 6.755], [6.755, 5.609, 5.302], [2.971, 3.795, 12.289], [4.517, 7.705, 9.511], [10.026, 8.776, 5.309], [5.055, 3.831, 6.044], [6.303, 3.954, 12.052], [8.742, 1.115, 9.951], [8.08, 2.36, 7.75], [4.381, 6.447, 10.54], [9.781, 5.814, 11.492], [9.905, 7.303, 12.061], [10.437, 7.407, 7.508], [10.371, 1.327, 11.997], [5.292, 5.45, 5.976], [2.692, 6.386, 6.327], [2.715, 0.996, 9.448], [8.342, 5.941, 8.936], [5.666, 6.401, 11.549], [9.672, 5.697, 9.861], [0.071, 2.704, 6.668], [8.96, 0.892, 5.692], [1.98, 4.33, 9.85], [1.246, 0.418, 11.958], [0.612, 5.019, 11.954], [10.087, 8.777, 11.524], [9.948, 10.167, 6.159], [8.339, 5.241, 7.495], [8.464, 3.611, 5.477], [7.509, 1.543, 9.011], [5.014, 1.909, 12.395], [0.832, 9.408, 12.336], [7.64, 1.658, 12.249], [4.161, 2.634, 6.661], [5.199, 0.071, 7.81], [8.218, 5.172, 5.876], [0.951, 0.298, 6.157], [2.693, 2.35, 5.99], [10.4, 7.28, 5.877], [2.547, 5.174, 7.42], [3.906, 0.121, 8.788], [10.321, 8.696, 9.906], [8.208, 7.57, 8.777], [5.4, 6.366, 7.343], [3.919, 6.022, 5.293], [6.625, 0.3, 8.518], [1.715, 1.569, 8.318], [3.41, 2.074, 10.436], [4.995, 1.237, 6.684], [9.597, 8.398, 8.507], [3.162, 4.442, 8.748], [3.12, 7.67, 7.221], [1.366, 6.71, 5.475], [6.876, 5.322, 11.395], [4.738, 2.229, 20.792], [1.207, 9.314, 24.622], [1.208, 5.816, 24.627], [1.957, 0.641, 18.926], [3.405, 4.074, 20.489], [1.205, 2.314, 24.623], [6.06, 9.298, 19.275], [-0.525, 5.941, 20.976], [3.385, 0.521, 20.5], [9.788, 0.725, 18.856], [6.564, 2.091, 17.036], [7.522, 9.222, 20.7], [2.172, 3.644, 18.947], [3.612, 4.066, 22.613], [4.647, 0.345, 18.812], [8.862, 4.072, 22.612], [2.358, 7.565, 24.198], [4.899, 4.284, 15.958], [9.792, 2.251, 20.991], [8.865, 7.564, 22.613], [7.252, 3.306, 19.694], [2.354, 0.565, 24.195], [6.133, 0.567, 22.81], [8.303, 1.119, 17.41], [-0.228, 9.314, 23.093], [5.023, 5.816, 23.097], [3.357, 7.497, 20.425], [8.759, 7.514, 20.397], [8.858, 0.571, 22.61], [0.887, 4.066, 22.808], [8.898, 9.318, 24.561], [8.896, 2.319, 24.563], [4.845, 4.259, 18.983], [8.9, 5.816, 24.569], [9.693, 5.396, 16.564], [2.329, 5.769, 20.409], [0.901, 9.204, 19.134], [8.8, 4.196, 20.52], [6.137, 4.068, 22.807], [2.266, 9.283, 20.698], [7.521, 5.852, 20.572], [-0.32, 4.0, 19.129], [3.608, 0.566, 22.613], [6.459, 5.816, 24.626], [3.649, 9.317, 24.571], [7.074, 9.798, 17.159], [5.648, 2.345, 18.839], [7.604, 0.567, 24.195], [4.822, 9.373, 20.934], [3.649, 5.814, 24.566], [7.608, 7.565, 24.197], [0.892, 7.566, 22.807], [2.354, 4.064, 24.197], [6.456, 2.318, 24.624], [6.139, 7.565, 22.809], [5.019, 2.317, 23.097], [6.458, 9.315, 24.623], [8.699, 0.41, 20.57], [8.993, 3.013, 17.07], [5.02, 9.315, 23.098], [7.187, 0.754, 19.248], [4.858, 7.546, 19.02], [-0.231, 2.316, 23.094], [9.909, 7.792, 18.696], [7.606, 4.067, 24.196], [0.883, 0.565, 22.806], [0.832, 2.31, 19.52], [-0.229, 5.817, 23.097], [2.155, 2.236, 20.998], [6.067, 5.858, 19.238], [3.614, 7.572, 22.616], [3.646, 2.316, 24.565], [1.007, 9.641, 17.116], [-0.388, 8.507, 15.391], [0.22, 9.84, 15.773], [8.496, 4.406, 16.619], [7.297, 7.611, 18.763], [2.125, 7.702, 18.736], [6.14, 2.698, 14.854], [8.449, 7.478, 16.705], [7.83, 4.236, 15.256], [6.831, 8.314, 15.229], [6.303, 9.643, 15.736], [3.885, 2.478, 17.452], [7.498, 5.161, 17.578], [3.056, 0.435, 16.609], [4.825, 5.837, 20.964], [3.63, 3.483, 16.245], [2.397, 4.334, 16.413], [3.589, 2.379, 15.107], [1.271, 0.002, 14.91], [1.174, 5.549, 18.176], [9.543, 0.326, 16.057], [-0.439, 9.357, 20.85], [4.807, 9.62, 16.052], [6.666, 0.373, 14.909]]}, "notes_on_the_results": {"known_limit": "Where our DFT code holds a lanthanide's 4f shell in the core, it uses pslibrary's PAW files with an added f projector. That projector was set by agreement with VASP, so a repeat in VASP isn't wholly independent. "}, "run_times": ["melt and quench of 2 cells with the learned potential PET-MAD, 64 runs (168 atoms): 2,090 to 5,038 s each on 4 vCPUs (AMD EPYC, Intel Xeon).", "r²SCAN relaxation in our DFT code, 128 runs (168 atoms): 156 to 801 s each on 16 vCPUs (AMD EPYC, Intel Xeon).", "HSE06 single point in our DFT code, 4 runs (168 atoms): 459 to 855 s each on 16 vCPUs (AMD EPYC, Intel Xeon)."]}